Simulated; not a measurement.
{"formula": "Pt2HfSi", "space_group": "Cmcm", "property": "surface energy and work function", "of": {"face": "(1 1 2)", "termination": "PtSi, with PtHf at 0.44 Å beneath it as cut"}, "method": {"name": "r²SCAN on a slab", "program": "dft", "known_error": "In our r²SCAN tests, work functions were 0.2 eV too low on average and up to 0.7 (37 faces of 16 crystals), and five elements' mean surface energies within 21% of measurement; compounds' are untested."}, "notes": ["The surface stress is rough: in our test on one face of a metal, it went from 0.8 to 1.9 N/m with the mesh and the thickness.", "The cut breaks 19.5 Pt–Hf (2.91 to 3.24 Å), 11.7 Pt–Si (2.43 to 2.51 Å), 7.8 Pt–Pt (2.78 to 2.95 Å), 3.9 Hf–Hf (3.61 Å) and 3.9 Hf–Si (2.83 Å) bonds per nm², for the two new faces together.", "The slab is bare and stoichiometric. A learned potential (PET-OMat) chose its cut and starting positions, from which r²SCAN relaxed it. A reconstruction may have been missed, and no other thickness was tried.", "The values leave out spin–orbit coupling."], "structure": {"cell": {"a": 3.839, "b": 9.633, "c": 6.875}, "sites": [["Pt", "8f", 0, 0.1389, 0.0477], ["Hf", "4c", 0, 0.4422, 0.25], ["Si", "4c", 0, 0.7258, 0.25]], "relaxed_in": "r²SCAN", "starting_structure": "a calculated one from the Open Quantum Materials Database", "slab": {"atoms": 40, "thickness_A": 12.4, "surface_cell": {"a": 5.18, "b": 10.18, "gamma": 103.3}}}, "values": {"surface_energy_J_per_m2": 1.66, "work_function_eV": 4.68, "tensile_surface_stress_averaged_over_directions_N_per_m": 2.0, "outer_atoms_move_out_from_slab_middle_A": {"Si": 0.04, "Pt": -0.23}}, "ground_state": {"method": "r²SCAN", "program": "dft", "energy_above_hull_meV_per_atom": 12, "magnetic_order": "none"}, "run_times": {"this_property": ["The learned potential PET-OMat, first guess at the structure, which DFT may not use (8 atoms): 8 s on 4 vCPUs (Intel Xeon).", "The learned potential PET-OMat, screening and relaxations of candidate slabs, 3 runs (at most 112 atoms): from 31 s (1 face) to 2.6 min (14 faces) on 16 vCPUs (AMD EPYC), summing to 3.7 min.", "r²SCAN relaxation in a fixed cell, 3 runs (cell with vacuum): from 53 s (48 atoms, 24 k-points, 5 steps) to 98 s (40 atoms, 28 k-points, 5 steps) on 16 vCPUs, summing to 3.8 min.", "r²SCAN single point, 6 runs: from 15 s (8 atoms, 2,250 k-points) to 2.5 min (40 atoms, 66 k-points, cell with vacuum) on 16 vCPUs, summing to 7.1 min.", "Together these used 3.9 vCPU-hours.", "These runs were for 3 cuts of its faces together."]}}